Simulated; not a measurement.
{"formula": "Ba4B2ON4", "space_group": "Cmce", "property": "point defect", "of": {"defect": "F on O's site"}, "method": {"name": "HSE06 supercell at one k-point, with the atoms held where r²SCAN left them after a search in PBEsol, and corrected for its size", "program": "VASP 6.6.1, with our DFT code for the band gap and the permittivities, and pydefect 0.10.1 for the correction"}, "notes": ["Charges from +1 to −1 were calculated, in a supercell of 66 atoms whose images lie 10.3 Å apart. There, at one mean-value k-point, away from Γ, VASP relaxed ten defect structures with PBEsol, and then, with r²SCAN, the best at each charge that the defect held. A relaxation stops, often at its first step in the second functional, once it is predicted to gain under 4 meV more in the first or 8 meV in the second, and that gain is counted. One that runs out of steps may have up to 50 meV left. The size correction (after Kumagai and Oba) uses a static permittivity of 16.3 to 18.0 by axis.", "Only the nearest neighbours are listed, so longer bonds may be left out.", "The remaining notes are on the crystal's structure and ground state.", "The gap in r²SCAN is typically 20 to 30% too narrow, by our tests."], "caution": "Some of these results are doubtful; see the notes after them.", "values": {"host_band_gap_eV": 4.0, "stable_charges": [1, 0], "further_charges_may_be_stable": true, "transition_levels": [{"charges": "+1/0", "above_valence_band_eV": null, "below_conduction_band_eV": null}]}, "structure": {"cell": {"a": 15.813, "b": 7.295, "c": 7.323}, "sites": [["Ba", "8d", 0.1741, 0, 0], ["Ba", "8f", 0, 0.1936, 0.3065], ["B", "8d", 0.3623, 0, 0], ["O", "4a", 0, 0, 0], ["N", "16g", 0.1342, 0.13, 0.6289]], "relaxed_in": "r²SCAN", "starting_structure": "a measured one from the Crystallography Open Database"}, "ground_state": {"method": "r²SCAN", "program": "our DFT code", "energy_above_hull_meV_per_atom": 0, "magnetic_order": "none"}, "notes_on_the_results": {"notes": ["VASP then ran HSE06 on two of the defect's structures and on the perfect cell, with the atoms held. Those are the states that were stable in r²SCAN or might become so, and the hybrid hasn't tested any other charge. The valence-band top is the perfect cell's highest level, moved by r²SCAN's step from its k-point to the true top, and the gap of 4.0 eV is HSE06's by our DFT code.", "As the Fermi level rises through the gap, the defect's charge goes from +1 to 0. (+1/0) isn't settled: at a charge of 0, not every starting structure settled in the search for a distortion that traps its electron. It isn't known whether the defect can turn negative.", "Counting from the valence-band top, the study from r²SCAN's energies, in the same gap, has (+1/0) at 3.64 eV. That study's energy at a charge of 0 isn't plain r²SCAN's, whose self-interaction tends to spread a carrier. The trapped electron's energy is taken from its orbital, as calculated in the same structure without that carrier. Not all of that study's levels are settled.", "At a charge of +1, it has 6 Ba at 2.71 to 2.89 Å, where O had 6 Ba at 2.65 to 2.75 Å.", "With self-interaction taken out, the study in r²SCAN traps an electron 0.37 eV from the conduction-band bottom, at a charge of 0. Methods can differ by half an eV or more on such a carrier, even on one structure.", "At a charge of −1 the extra electrons spread widely from each of the search's usual starting structures that settled in PBEsol, whose conduction band lies too low. So four distorted starting structures were relaxed again at a k-point where that band lies 0.19 eV higher. None gave a settled structure with those electrons localised in the gap. A DX centre isn't ruled out.", "These further numbers aren't settled. A state at a charge of 0 isn't counted, since a carrier is bound less than in r²SCAN with its self-interaction taken out. If it is counted, then by HSE06's own states, at +1 and 0, (+1/0) lies 0.18 eV below the conduction-band bottom. The energy of so spread an electron depends on the cell. At its one k-point, the perfect crystal's lowest empty level lies 0.05 eV above the conduction-band bottom, and the electron gains up to 0.10 eV by exchange with itself.", "No starting structure put a second electron into the first one's distortion, so a state with two may lie lower than any here, which would deepen its level or add one.", "HSE06 often makes so wide a gap too narrow, by a few tenths of an eV or, in the widest, by over 2 eV, so levels may lie further from one edge or both than is given, and one just inside the true gap may be missed."], "on_the_method": {"known_error": "Twenty donors' levels were 0.13 eV from measured ones on average, but the eight deeper than 0.1 eV were 0.3 off and the worst 1.2."}}, "run_times": {"this_property": ["Our DFT code, r²SCAN single point (22 atoms, 36 k-points): 8 s on 4 vCPUs (AMD EPYC).", "Our DFT code, HSE06 single point with band energies, 2 runs (22 atoms, 3×3×3 k-mesh): 55 s (bands at 1 k-point) and 2.9 min (bands at 2 k-points) on 16 vCPUs.", "Our DFT code, r²SCAN single point with band energies (22 atoms, 48 k-points, bands at 4 k-points): 15 s on 4 vCPUs (AMD EPYC).", "Our DFT code, r²SCAN DFPT Γ-point phonons, permittivity and Born charges with their ground state (22 atoms, 36 k-points, further k-points of its own for the field's response): 55 s on 16 vCPUs (AMD EPYC).", "pydefect, finite-size charge corrections, 17 runs: 2 to 3 s each on 4 vCPUs (AMD EPYC), summing to 41 s.", "Its runs, timed or not, include those on the perfect crystal, and the semilocal search for the defect's structures."]}}